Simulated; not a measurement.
{"fragment": "NH", "formula": "HN", "face": "η₂-CuAl(001)", "about": "Part of a network of reactions for the thermal atomic layer deposition of CuAl on itself. The slab was cut from the crystal at rev-vdW-DF2's lattice (a = 12.064, b = 4.085, c = 6.914 Å), and is 11.3 Å thick, with its lowest 70% of atoms held and Al and Cu outermost. That cell is monoclinic, with β = 124.9°. In rev-vdW-DF2 it had the lowest surface energy of 43 endings of 6 low-index faces that aren't polar, each in its smallest cell, at chemical potentials midway between those of the film's equilibria with its two neighbouring solids. In rev-vdW-DF2's tests of this slab with Cl, CO and an adatom, a finer k-mesh than the energies' moved an energy of adsorption by up to 0.02 eV (1.6%), a wider cell (where the site was the same) by 0.01 eV (1.1%), and more held layers by 0.05 eV (3.6%), where the percentages are of those energies' mean size. The film is taken to be this form of the crystal, though it may grow in another, or be amorphous.", "method": "Plane-wave PAW DFT. rev-vdW-DF2 made the structures and vibrations, from starts that learned potentials proposed, and r²SCAN+rVV10, optB88-vdW and RPBE are single points on those structures. optB88-vdW is close kin to rev-vdW-DF2, so their agreement shows little, and RPBE has no dispersion, so it binds large fragments too weakly. A star marks what is adsorbed. Each fragment is alone in its cell on a clean face, where a film that grows is crowded and rough. Energies are electronic, with no zero-point energy unless they say so. The slab is Al60Cu55, with its lowest 80 atoms held, in a cell of 1.23 nm² by 27.5 Å, with a dipole correction. Its k-mesh is 2×2 shifted for structures and 3×3 shifted for energies, which are extrapolated from a Gaussian smearing of 0.2 eV. Each energy had a search for lower electronic states. rev-vdW-DF2's also tested for a magnet, and the other methods have spin only where it found one. Free molecules and solids were relaxed in rev-vdW-DF2 too, in cells and meshes of their own, and each method has one cutoff for them and the slab. Atoms count as bonded within 1.22 times the sum of their covalent radii plus 0.1 Å, and hollows of different stacking aren't told apart. Wavenumbers are with the slab held still, so by the reduced mass the stretch of a bond to one of its atoms is too low, by up to about half where that atom is much the lighter.", "search": "The learned potential PET-MAD relaxed 32 starts, which were made by docking it at random sites. It then tried 16 changes to the lowest. Another learned potential relaxed 48 more starts. DFT relaxed 3 of the proposed structures.", "known_errors": ["Against 9 binding energies of H, O and small molecules on Ru, Rh and Ir, derived from measurements, the mean absolute error was 0.33 eV (29% of the mean size) in rev-vdW-DF2, 0.49 (43%) in r²SCAN+rVV10, 0.33 (29%) in optB88-vdW and 0.29 (25%) in RPBE. In rev-vdW-DF2, all of them were too strong. RPBE's error is mostly that of NH₃ and two alkanes, which it binds too weakly or not at all. In rev-vdW-DF2, 7 differences between them of over 0.2 eV (0.61 on average) were 25% off, and 100% had the right sign. So rev-vdW-DF2 missed our pass mark (0.2 eV and 25%, with differences under 50% off and 85% right in sign). Trends between faces are barely tested. No measured case had a halogen, a precursor or a large ligand, or was on Mo or a compound.", "A random 75 early fragments were searched again, about three times as hard and from another seed. In rev-vdW-DF2 that found a state over 0.1 eV lower (3% of a mean formation energy) in 6 of them, by at most 0.8 eV. The larger ones among them had had about 50 to 65 starts on PET-MAD, where later ones have 112."], "formation_energy_eV": {"reaction": "NH3(g) → NH* + H2(g)", "rev-vdW-DF2": -0.33, "r²SCAN+rVV10": -0.17, "optB88-vdW": -0.52, "RPBE": 0.03, "range": "0.55 eV, 210% of their mean size (0.35 eV without RPBE)", "signs": "too near zero to tell"}, "in_rev-vdW-DF2": {"bonded": "N to 2 Al", "bonds_to_the_slab_Å": {"N1–Al(s)": [1.87, 1.87]}, "own_bonds_Å": {"N1–H2": 1.03}, "bader_charge_e": -1.49, "bader_charges_e": {"N1": -1.82, "H2": 0.34}, "work_function_eV": {"clean": 4.09, "with_it": 4.14}, "largest_move_of_a_slab_atom_Å": 0.66, "wavenumbers_cm-1": "141 282 490 513 887 3384", "poses_and_their_eV_above_it_on_the_structures_mesh": [["N to 2 Al and 2 Cu", 0.0], ["N to 2 Al", 0.0]], "structure_Å": "N1 0.00 0.00 1.40; H2 -0.42 -0.05 2.33; Al(s) -0.08 1.49 0.28; Al(s) 0.13 -1.52 0.32"}, "run_times": ["a search for a fragment's poses with the learned potential PET-MAD (117 atoms): 193 s on 16 vCPUs (Intel Xeon).", "relaxations with a learned potential, and not DFT (117 atoms): 7 s on one shared H100.", "rev-vdW-DF2 relaxation of a slab, 4 runs (115 to 117 atoms): 85 to 377 s each on 16 vCPUs (AMD EPYC, Intel Xeon).", "rev-vdW-DF2 single point on a slab, with a search for lower electronic states, 4 runs (115 to 117 atoms): 61 to 717 s each on 16 vCPUs (AMD EPYC, Intel Xeon).", "r²SCAN+rVV10 single point on a slab, with a search for lower electronic states, 2 runs (115 to 117 atoms): 171 to 239 s each on 16 vCPUs (AMD EPYC).", "optB88-vdW single point on a slab, with a search for lower electronic states, 2 runs (115 to 117 atoms): 120 to 266 s each on 16 vCPUs (Intel Xeon).", "RPBE single point on a slab, with a search for lower electronic states, 2 runs (115 to 117 atoms): 43 to 70 s each on 16 vCPUs (AMD EPYC, Intel Xeon).", "rev-vdW-DF2 force constants of an adsorbate by finite differences in the DFT code (117 atoms): 487 s on 16 vCPUs (Intel Xeon)."]}